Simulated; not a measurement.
{"formula": "TiV", "space_group": "P2_1/m", "property": "electric field gradients and quadrupole couplings", "method": {"name": "r²SCAN", "program": "dft", "known_error": "In our tests on 74 crystals, none a known magnet or with a U, 83 quadrupole couplings lay typically 10% from the measured ones, but small ones can be far off, and in four salts with nearly degenerate d orbitals Fe's Mössbauer splittings were mostly 1.6 to 3 times too large."}, "notes": ["The gradients are for atoms at rest. Vzz is the tensor's principal value of largest size. A coupling is the size of eQVzz/h, for the isotope's tabulated quadrupole moment Q (Stone, IAEA, INDC(NDS)-0833, 2021). A site's number counts its element's sites in the structure's order.", "The gradients are those of the magnetic state, whose order, uneven filling of the orbitals or slight distortion can give a site a gradient or an asymmetry that the structure's symmetry forbids. Where it makes a site's atoms differ, the largest is given. An NQR line leaves out the hyperfine field of that order, which would split it.", "The remaining notes are on the crystal's structure and ground state.", "r²SCAN's large moments on V made several metals' volumes over 5% too large in our tests."], "caution": "Some of these results are doubtful; see the notes after them.", "structure": {"cell": {"a": 6.914, "b": 4.491, "c": 6.31, "beta": 103.6}, "sites": [["Ti", "2e", 0.0132, 0.25, 0.1329], ["Ti", "2e", 0.0019, 0.25, 0.6165], ["Ti", "2e", 0.6674, 0.25, 0.794], ["V", "2e", 0.3436, 0.25, 0.9512], ["V", "2e", 0.347, 0.25, 0.4633], ["V", "2e", 0.6661, 0.25, 0.2875]], "relaxed_in": "r²SCAN", "starting_structure": "a calculated one from the Open Quantum Materials Database"}, "values": {"sites": {"Ti1": {"Vzz_1e21_V_per_m2": 1.4, "asymmetry": 0.48, "isotope": "49Ti", "quadrupole_coupling_size_MHz": 8.37, "highest_NQR_line_MHz": 1.75}, "Ti2": {"Vzz_1e21_V_per_m2": -0.93, "asymmetry": 0.51, "isotope": "49Ti", "quadrupole_coupling_size_MHz": 5.55, "highest_NQR_line_MHz": 1.16}, "Ti3": {"Vzz_1e21_V_per_m2": 0.37, "asymmetry": 0.45, "isotope": "49Ti", "quadrupole_coupling_size_MHz": 2.23, "highest_NQR_line_MHz": 0.469}, "V1": {"Vzz_1e21_V_per_m2": 0.56, "asymmetry": 0.62, "Vzz_axis": "towards a neighbouring Ti", "isotope": "51V", "quadrupole_coupling_size_MHz": 0.707, "highest_NQR_line_MHz": 0.145}, "V2": {"Vzz_1e21_V_per_m2": 1.27, "asymmetry": 0.67, "Vzz_axis": "at 45° to its shortest bond (to Ti)", "isotope": "51V", "quadrupole_coupling_size_MHz": 1.6, "highest_NQR_line_MHz": 0.327}, "V3": {"Vzz_1e21_V_per_m2": 0.49, "asymmetry": 0.31, "Vzz_axis": "along its bonds to Ti and V", "isotope": "51V", "quadrupole_coupling_size_MHz": 0.616, "highest_NQR_line_MHz": 0.131}}}, "ground_state": {"method": "r²SCAN", "program": "dft", "energy_above_hull_meV_per_atom": 50, "magnetic_order": "antiferromagnetic"}, "notes_on_the_results": {"notes": ["By Löwdin's projections, V1's d orbitals hold 3.91 electrons, and dxy + dx²−y² − (dxz + dyz)/2 − dz² is −0.02, with z along the axis of Vzz; V2's d orbitals hold 3.92 electrons, and dxy + dx²−y² − (dxz + dyz)/2 − dz² is +0.04, with z along the axis of Vzz; V3's d orbitals hold 3.97 electrons, and dxy + dx²−y² − (dxz + dyz)/2 − dz² is +0.03, with z along the axis of Vzz. These counts move charge from anions to cations, so they compare only between sites with like neighbours, and to about 0.03 electron. A positive imbalance makes Vzz more positive, but uneven p orbitals, which aren't counted, often outweigh it.", "At Ti1, Ti2 and Ti3, a coarser mesh of k-points may change the gradient by up to a quarter, or by 0.04 × 10²¹ V/m² where it is small.", "The remaining notes are on the crystal's structure and ground state.", "Only some starts reach its moments, and DFT often gives such a metal moments that the real one lacks, so this one's may not be real."]}, "run_times": {"this_property": ["r²SCAN single point with electric field gradients, 2 runs (12 atoms, spin-polarised): 1.8 min (448 k-points) and 3.9 min (972 k-points) on 16 vCPUs (AMD EPYC).", "r²SCAN single point (12 atoms, 448 k-points, spin-polarised): 1.8 min on 16 vCPUs (AMD EPYC).", "Together these used 2.0 vCPU-hours."]}}